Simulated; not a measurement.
{"property": "adsorption energy", "adsorbate": "N", "adsorbate_name": "nitrogen atom", "adsorbate_formula": "N", "surface": "bare Ru(10-10)", "series": ["Adsorption of single atoms on bare Ru(10-10), changing the element", "Adsorption of NHx on bare Ru(10-10), changing the number of H"], "definition": "The energy of the slab with one adsorbate, less those of the relaxed clean slab and the free adsorbate, so that a negative one means binding. It has no zero-point, thermal or spin–orbit term.", "method": "Plane-wave PAW DFT, with a dipole correction and Gaussian smearing of 0.2 eV, extrapolated to none. r²SCAN+rVV10 relaxed the slabs at a cutoff of 570 eV with a Γ-centred 3×3 mesh. rev-vdW-DF2, vdW-DF2 and RPBE each relaxed the lowest structure and its references again, with no search of its own (so a looser form may be lower in it) and with the slab scaled to its own lattice, at 510 eV (570 for vdW-DF2). The free adsorbate is in a box, at Γ with 0.01 eV of smearing. The DFT code's cutoffs are the middle of a smooth edge, and its single points have its search for lower electronic states. The slab's runs have no spin, though r²SCAN+rVV10 would lower the clean one's free energy at this smearing by 0.22 eV by making it magnetic, which is probably an artefact.", "slab": "The slab was cut from the bulk crystal, with 8 atomic layers. The lowest 4 are held at the bulk's places. Its cell has 64 Ru, and one adsorbate on one side, which is 1.09 per nm².", "search": "The learned potential PET-MAD with D3 and another learned potential proposed poses from 128 starts and 8 further moves. DFT took a few steps in 4 trials, and went on to relax 3. The search didn't look for reactions with the surface or for sites beneath it, which may lie lower. Starts were put in contact, so a barrier may lie between the gas and a structure here.", "known_errors": "Against 21 measured energies of atoms, CH₃, CO and NO on late transition metals, most at a higher coverage than ours, r²SCAN+rVV10 failed our check. It missed them by 0.55 eV on average (23% of their mean), always binding too strongly, and changes between like cases by 0.14 eV (38%). The other methods' errors in the energies were 20% in rev-vdW-DF2, 8% in vdW-DF2 and 8% in RPBE. For CO and NO alone r²SCAN+rVV10's error was 51%, and it put CO on another site on 4 of 5 metals where it is measured on top. Against the RPA on its own structures, on Cu, Ru, Mo and TiN, r²SCAN+rVV10 bound molecules more strongly by 0.42 eV on average (44%, in 38 cases), and atoms and radicals by 0.45 eV (12%, in 17). rev-vdW-DF2 did so by 21% and 13%. In 70 random cases, two searches that were at least as thorough as this one differed by over 0.05 eV in five (by up to 1.2 eV, or about 50%), and in a sixth only one of them found a minimum with the molecule whole. So a lower structure is missed in a few per cent or more. In 25 cases, 1.3 to 2 times the area moved the energy by 0.02 eV on average (1%), and 0.19 at most. On ten metallic faces two more held layers moved CO's and O's energies by 0.06 eV on average (2%), and by 0.13 at most.", "adsorption_energy_eV": {"r²SCAN+rVV10": -5.64, "rev-vdW-DF2": -5.96, "vdW-DF2": -5.47, "RPBE": -5.47}, "agreement": "The 4 functionals agree on the sign. They span 0.49 eV, or 9% of r²SCAN+rVV10's value.", "the_same_from_half_of_N2_eV": {"r²SCAN+rVV10": -0.85, "rev-vdW-DF2": -0.8, "vdW-DF2": -0.36, "RPBE": -0.41}, "in_r²SCAN+rVV10": {"geometry": {"about": "A bond here is a distance within 0.4 Å of the sum of two covalent radii, or 0.3 Å with H.", "binding": "It is bonded to 3 Ru of the surface, in a hollow with no atom of the next layer beneath it.", "bonds_to_the_surface": {"adsorbate N to surface Ru": {"ang": [1.91, 1.91, 1.96], "bond_index_ICOBI": [0.79, 0.79, 0.69]}}, "height_of_its_lowest_N_over_the_outermost_Ru_ang": 0.9, "largest_move_in_the_slab_but_for_H_ang": {"Ru": 0.1}, "shortest_distance_to_its_periodic_images_ang": 10.07}, "parts_of_the_energy_eV": {"straining_the_slab": 0.17, "joining_the_two_in_those_shapes": -5.81}, "rVV10's_term_within_the_whole_eV": -0.13, "bader_charges_e": {"net_on_the_adsorbate's_atoms": -0.89, "at_its_closest_bonds_before_and_after": {"surface Ru": [-0.06, 0.26]}}, "work_function_clean_and_covered_eV": [4.83, 4.98], "d_band_centre_of_the_clean_site_from_the_fermi_level_eV": {"Ru": -1.62}, "moments_muB": {"free_adsorbate": 3.0, "clean_slab": 0.0, "slab_with_the_adsorbate": 0.0, "of_which_on_the_adsorbate_by_hirshfeld": 0.0}, "vibrations": {"about": "Harmonic and unscaled. The slab is fixed. Modes against the surface are rough, and those under 100 cm⁻¹ aren't listed.", "adsorbed_per_cm": [572, 447, 364], "change_of_zero_point_energy_on_adsorption_eV": 0.09}, "other_relaxed_structures": [{"binding": "It is bonded to 4 Ru of the surface.", "closest_bonds": ["adsorbate N to surface Ru, 1.96 Å", "adsorbate N to surface Ru, 1.97 Å"], "energy_from_the_same_zero_eV": -5.64}, {"binding": "It is bonded to 2 Ru of the surface.", "closest_bonds": ["adsorbate N to surface Ru, 1.82 Å", "adsorbate N to surface Ru, 1.82 Å"], "energy_from_the_same_zero_eV": -5.44}], "structure": {"about": "In Å, from the slab's nearest atom, with z along the outward normal.", "cell_ang": [[10.788, 0.0, 0.0], [-5.394, 8.504, 0.0], [0.0, 0.0, 25.0]], "adsorbate": ["N -1.43 -0.94 0.85"], "nearest_atoms_of_the_slab": ["Ru 0.00 0.00 0.00", "Ru -2.85 0.00 0.00", "Ru -1.43 -2.15 -0.69", "Ru -1.43 -0.01 -2.31", "Ru 1.31 -2.17 -0.74", "Ru -4.16 -2.17 -0.74", "Ru -1.43 2.13 -0.75", "Ru -0.06 -4.27 -0.06", "Ru -2.79 -4.27 -0.06", "Ru 2.60 -0.02 -0.06"]}}, "as_the_other_functionals_relaxed_it": {"rev-vdW-DF2": {"lattice_longer_by_percent": 0.5, "bond_from_its_N_to_Ru_ang": 1.91}, "vdW-DF2": {"lattice_longer_by_percent": 3.6, "bond_from_its_N_to_Ru_ang": 1.94}, "RPBE": {"lattice_longer_by_percent": 1.4, "bond_from_its_N_to_Ru_ang": 1.92}}, "orbital_levels_from_the_vacuum_eV": {"about": "An empty level within 1.2 eV of the vacuum is left out.", "r²SCAN+rVV10": {"free_adsorbate": {"highest_filled": -8.85, "lowest_empty": -3.11}}}, "runs_below": "They are those on the slab with its adsorbate, and any that ran out of memory. The references' had like inputs, and are left out with their warnings. The first steps were stopped after six on purpose, which the DFT code can call a failure.", "run_times": ["relaxations with a learned potential, and not DFT (65 atoms): 9 s on one shared H100.", "search for poses with the learned potential PET-MAD-S 1.6.0 and D3 (65 atoms): 234 s on 16 vCPUs (AMD EPYC).", "r²SCAN+rVV10 first steps from several poses in the DFT code (65 atoms): 1,748 s on 8 vCPUs (Intel Xeon).", "r²SCAN+rVV10 forces at displaced structures, for vibrations, in the DFT code (65 atoms): 521 s on 8 vCPUs (AMD EPYC).", "r²SCAN+rVV10 single point, 3 runs (65 atoms): 271 to 490 s each on 8 vCPUs (AMD EPYC).", "rev-vdW-DF2 relaxation (65 atoms): 108 s on 8 vCPUs (AMD EPYC).", "rev-vdW-DF2 single point (65 atoms): 267 s on 8 vCPUs (Intel Xeon).", "vdW-DF2 relaxation (65 atoms): 259 s on 8 vCPUs (AMD EPYC).", "vdW-DF2 single point (65 atoms): 86 s on 8 vCPUs (AMD EPYC).", "RPBE relaxation (65 atoms): 353 s on 8 vCPUs (Intel Xeon).", "RPBE single point (65 atoms): 67 s on 8 vCPUs (AMD EPYC)."]}